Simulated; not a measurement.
{"formula": "NbNiIn", "space_group": "F-43m", "property": "piezoelectric response", "method": {"name": "r²SCAN, from the Berry phases and stresses of strained cells, the Born charges and the vibrations at Γ, at 0 K", "program": "dft", "known_error": "In our tests of r²SCAN on three crystals like wurtzite, d₃₃ was 2 to 20% from the measured one, and a soft crystal's coefficients, or those whose electrons' and atoms' parts largely cancel, can be much further off."}, "notes": ["The coefficients are the independent ones of one domain, in Voigt's notation, with x along a and y in the plane of a and b. e is for a held strain, and d for a free crystal. Both change sign in the inverted crystal.", "The remaining notes are on the crystal's structure and ground state.", "In an intermetallic compound, boride, carbide or silicide of a transition metal, the gap in r²SCAN can be too wide as well as too narrow."], "caution": "Some of these results are doubtful; see the notes after them.", "structure": {"cell": {"a": 5.959}, "sites": [["Nb", "4a", 0, 0, 0], ["Ni", "4c", 0.25, 0.25, 0.25], ["In", "4b", 0.5, 0.5, 0.5]], "relaxed_in": "r²SCAN", "starting_structure": "a calculated one from the Alexandria database"}, "values": {"largest_longitudinal_e_C_per_m2": null, "largest_longitudinal_d_pC_per_N": null, "largest_shear_d_pC_per_N": null, "size_of_hydrostatic_d_pC_per_N": null, "largest_longitudinal_g_mV_m_per_N": null, "largest_thickness_coupling_k2_percent": null, "largest_shear_thickness_coupling_k2_percent": null, "largest_clamped_film_e31f_C_per_m2": null, "largest_harvesting_figure_GPa": null, "e_C_per_m2": null, "d_pC_per_N": null}, "ground_state": {"method": "r²SCAN", "program": "dft", "energy_above_hull_meV_per_atom": 52, "magnetic_order": "none"}, "notes_on_the_results": {"notes": ["The numbers that follow are only as calculated, and are too unsure to count as results. In r²SCAN the least direct gap is only 0.26 eV, under our limit of 0.3 eV, below which the response to a field may not be converged.", "Piezoelectric stress coefficient: e₁₄ = −0.67 C/m². Strain coefficient, for a free crystal, as calculated but too unsure to count: d₁₄ = −10.3 pC/N.", "Elastic constants, with the atoms free and no field: C₁₁ = 272, C₁₂ = 88.8 and C₄₄ = 64.5 GPa.", "The longitudinal e is largest in size along [111], at −0.77 C/m². Of that, −0.23 comes from the electrons with the atoms held, and −0.54 from the atoms' shifts, to which the vibration at 244 cm⁻¹ (77% Ni and 15% Nb, by kinetic energy) gives −0.87.", "A plate's most nearly longitudinal thickness vibration has a coupling k² of up to 0.7%, with the plate's normal along [111]. Along it, the static permittivity with the cell held is 40.9, and the stiffness against stretching is 236 GPa. A shear thickness vibration's k² is up to 1.9%, with the normal along [110]. Its motion is along (x, y, z) = (0.00, 0.00, 1.00), with an e of 0.67 C/m² in size and a stiffness at zero field of 64.5 GPa. The static permittivity along that normal is 40.9.", "In a film that its substrate holds in the plane, the transverse coefficient e₃₁,f, which is the charge on its faces for a stretch in the plane, is up to 0.85 C/m² in size, with the film's normal along (x, y, z) = (0.42, 0.42, 0.81). With that normal, e₃₁,f is +0.85 C/m² for a stretch along (x, y, z) = (0.71, −0.71, 0.00), against +0.30 for one across that. Of the +0.85, +0.25 comes from the electrons with the atoms held, and +0.60 from the atoms' shifts, to which the vibration at 244 cm⁻¹ (77% Ni and 15% Nb, by kinetic energy) gives +0.96. The harvesting figure e₃₁,f²/ε is up to 2.0 GPa, with the normal along (x, y, z) = (0.42, 0.42, 0.81), where the film's relative permittivity is 41.2.", "In size, the largest longitudinal d is 6.0 pC/N, along [111]. The largest voltage coefficient g of a plate with electrodes on its faces, which is d over the free crystal's permittivity, both along its normal, is 16.1 mV m/N, along [111]. The largest shear coefficient of any cut is 10.3 pC/N in size, with the field along [001], and the shear in the plane normal to the field. The crystal isn't polar, so an equal pressure on all sides gives no polarisation."]}, "run_times": {"this_property": ["r²SCAN DFPT Γ-point phonons, permittivity and Born charges with their ground state (3 atoms, 9×9×9 k-mesh, 14×14×14 k-mesh for the density and further k-points of its own for the field's response): 57 s on 4 vCPUs (Intel Xeon).", "r²SCAN single point with Berry-phase polarisation, 3 runs (3 atoms, 11×11×11 k-mesh): 7 to 20 s each on 4 vCPUs (Intel Xeon), summing to 47 s.", "Together these used 6.9 vCPU-minutes."]}}